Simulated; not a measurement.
{"formula": "Sr2MnAlO6", "space_group": "Fm-3m", "property": "band gap", "method": {"name": "HSE06, without phonons or spin–orbit coupling", "program": "dft", "known_error": "In our tests HSE06 and r²SCAN disagreed on which magnets are half-metals, as on Co₂MnSi and Co₂FeSi, and we have no test of one spin's gap against measurement."}, "notes": ["HSE06 exaggerates a metal's splitting of the spins, and can make a half-metal of one that really has no such gap, or no moments.", "The calculation keeps the crystal's symmetry, so it could miss a gap that needs orbitals or charges to order, or atoms to pair.", "The remaining notes are on the crystal's structure and ground state.", "r²SCAN+U can choose the wrong magnetic order, or give one to a crystal that really has none."], "caution": "The crystal's structure or ground state is in some doubt; see the notes after the results.", "structure": {"cell": {"a": 7.601}, "sites": [["Sr", "8c", 0.25, 0.25, 0.25], ["Mn", "4a", 0, 0, 0], ["Al", "4b", 0.5, 0.5, 0.5], ["O", "24e", 0.2496, 0, 0]], "relaxed_in": "r²SCAN+U (U = 1.7 eV on Mn)", "starting_structure": "a calculated one from the Alexandria database"}, "values": {"band_gap_eV": 0.0, "gap_of_one_spin_eV": 3.27, "sizes_of_the_largest_moments_within_atomic_spheres_μB": {"Mn": 2.5, "O": 0.19}}, "ground_state": {"method": "r²SCAN+U", "program": "dft", "energy_above_hull_meV_per_atom": 43, "band_gap_eV": 0.0, "magnetic_order": "ferromagnetic"}, "notes_on_the_results": {"notes": ["It is a half-metal in HSE06: the majority spin has a gap of 3.27 eV, with the Fermi level about 0.6 eV above the gap's lower edge.", "In r²SCAN+U it is a half-metal too.", "The remaining notes are on the crystal's structure and ground state.", "The Mn ions lie on a symmetry axis and, by a rough count from the net moment, may have their d level partly filled. Uniform strains that split it led to no clearly lower state, but no run started from a Jahn–Teller distortion that alternates from ion to ion. So r²SCAN+U could have missed a gap that needs such a distortion, or an order of the orbitals or charges.", "The crystal comes out as a metal with its U, which suits insulators: a U favours moments, and an order of charges or orbitals that would open a gap can be missed."]}, "run_times": {"this_property": ["HSE06 single point with band energies, 2 runs (10 atoms, 5×5×5 k-mesh, bands at 6 k-points, spin-polarised): 27 to 32 s each on 16 vCPUs (AMD EPYC).", "PBEsol+U single point, 6 runs (10 atoms, 3×3×3 k-mesh, spin-polarised): 5 to 6 s each on 4 vCPUs (AMD EPYC), summing to 35 s.", "PBEsol+U search for the lowest filling of the orbitals (10 atoms, 3×3×3 k-mesh, spin-polarised, light settings): 3 s on 4 vCPUs (AMD EPYC).", "Together these used 18 vCPU-minutes."]}}